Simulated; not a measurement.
{"formula": "Se", "space_group": "P2_12_12_1", "property": "orbital make-up of the electronic states", "method": {"name": "r²SCAN+rVV10, with Löwdin's projections of the states", "program": "our DFT code", "known_error": "In our tests on 61 crystals, our DFT code and VASP agreed within 0.05 eV on a centre and 1 point on a share nine times in ten, but another choice of orbitals often changes a share by 10 to 60% of itself, and typically moves a centre by 0.1 eV, or by 0.3 for an early metal's d and 0.7 for a metal's p."}, "notes": ["Our DFT code projects the states on free atoms' orbitals, made orthogonal by Löwdin's method, and our own script averages over energy, so counts and shares are approximate.", "A shell's centre is the mean energy of the middle 80% of its filled states, over all its element's atoms, and its marks are the means around their 10% and 90% points. Its count includes its share of the bonds, so a formally empty shell has one too.", "Energies are from the valence-band top, and states are counted down to −17 eV. A shell may have gaps between its marks, so its centre is a mean and needn't be a level. Weight in a distant band can pull a mark far out, and the centre too.", "The shares of the highest filled and the lowest empty state are means over any states that are degenerate with them. Those within 0.3 eV can differ, since a flatter band nearby can outweigh that state.", "The rest of the states lies in shells that aren't named, such as most elements' outer s, or in no orbital, as between the atoms.", "These states are calculated without spin–orbit coupling, which would split Se 4p.", "The remaining notes are on the crystal's structure and ground state.", "The gap in r²SCAN+rVV10 is typically 20 to 30% too narrow, by our tests."], "caution": "The crystal's structure or ground state is in some doubt; see the notes after the results.", "structure": {"cell": {"a": 6.366, "b": 7.363, "c": 10.836}, "sites": [["Se", "4a", 0.1006, 0.0642, 0.0545], ["Se", "4a", 0.1298, 0.5674, 0.1161], ["Se", "4a", 0.2627, 0.8475, 0.1818], ["Se", "4a", 0.2433, 0.5159, 0.914]], "relaxed_in": "r²SCAN+rVV10", "starting_structure": "a calculated one from the Alexandria database"}, "values": {"filled_shells": {"Se 4p": {"electrons_per_atom": 4.1, "centre_eV": -3.02, "lower_mark_eV": -7.4, "upper_mark_eV": -0.6}}, "shares_within_0.3_eV_of_the_valence_band_top_percent": {"Se 4p": 98, "the rest": 2}, "shares_within_0.3_eV_of_the_conduction_band_bottom_percent": {"Se 4p": 87, "the rest": 13}, "shares_of_the_highest_filled_state_percent": {"Se 4p": 98, "the rest": 2}, "shares_of_the_lowest_empty_state_percent": {"Se 4p": 86, "the rest": 14}}, "ground_state": {"method": "r²SCAN+rVV10", "program": "our DFT code", "energy_above_hull_meV_per_atom": 66, "magnetic_order": "none"}, "notes_on_the_results": {"notes": ["The remaining notes are on the crystal's structure and ground state.", "Another structure of this formula, a measured one (COD 9008579) in space group P3_221, lies 66 meV per atom below the crystal."]}, "run_times": {"this_property": ["Our DFT code, r²SCAN+rVV10 single point with density of states (16 atoms, 48 k-points, 360-point k-mesh for the density of states): 1.8 min on 16 vCPUs (Intel Xeon)."]}}